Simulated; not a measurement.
{"series": "Permittivity and gap: rutile TiO₂ with 1 B for Ti in 8 formula units, made neutral, in the lowest arrangement found, stress-free", "what_changes": "what makes it neutral", "about": "These values are gathered from the members' own records, and the series may have further members that aren't given here. A pair of members is compared in the methods that have both. The methods disagree on it if two put it in opposite orders, each by more than any stated margin, and it's otherwise too close to tell if one is within that margin. Signs are counted likewise. A percentage is null where the mean size is within the margin. Agreement between methods doesn't show that they're right.", "quantities": [{"quantity": "1000 over the mean static permittivity", "methods_and_checks": ["DFT in VASP at 0 K, in small ordered cells, from structures that the learned potential PET-MAD proposed. Each functional has its own relaxations. A ferroelectric cell's permittivity is that of one frozen domain. So a dopant or strain that makes it more polar can lower it here, and yet raise it at room temperature, by bringing the Curie point nearer. No such permittivity has a check against measurements. Of the checks against measurements that bear on such cells, r²SCAN+rVV10 passed 1 and missed 3, as the members' records say. It missed the check of changes with doping and alloying. A doped cell is one arrangement in one shape of cell, either of which can decide the sign of a change. Undoped rutile TiO₂ is much too soft here. Its permittivity in r²SCAN+rVV10 is about 270 along a and 440 along c, against a measured 90 and 167 at room temperature, and 115 and 251 at 4 K (Samara and Peercy). So it probably turns polar too readily with strain or dopants. In PBEsol even the stress-free crystal distorts, by its vibration at (½, ½, ¼), which the real one doesn't."], "members": [{"member": "1 F for O", "note": "By formal charges, its ions' shifts give a polarisation in µC/cm² of 28 in r²SCAN+rVV10, 28.2 in PBEsol and 28.6 in the LDA. Its own record lists a doubt.", "r²SCAN+rVV10": 13.2, "PBEsol": 11.1, "LDA": 14.2}, {"member": "1 Ta for Ti", "note": "By formal charges, its ions' shifts give a polarisation in µC/cm² of 26.5 in r²SCAN+rVV10, 24.2 in PBEsol and 28.1 in the LDA. Its own record lists a doubt.", "r²SCAN+rVV10": 10.5, "PBEsol": 12.7, "LDA": 10.7}, {"member": "1 interstitial H", "note": "By formal charges, its ions' shifts give a polarisation in µC/cm² of 32.5 in r²SCAN+rVV10, 33.2 in PBEsol and 33.6 in the LDA. Its own record lists a doubt.", "r²SCAN+rVV10": 12.9, "PBEsol": 11.8, "LDA": 13.4}], "agreement": {"margin": 0.4, "all methods": {"on_each_member's_sign": {"agree": 3, "disagree": 0}, "on_each_pair's_order": {"agree": 0, "disagree": 3}}, "PBEsol against r²SCAN+rVV10": {"on_each_member's_sign": {"agree": 3, "disagree": 0}, "on_each_pair's_order": {"agree": 0, "disagree": 2, "too_close_to_tell": 1}, "mean_difference": -0.333, "mean_absolute_difference_as_percent_of_the_mean_size": 14.8, "mean_absolute_difference_in_changes_between_members_as_percent_of_their_mean_size": 159.3}, "LDA against r²SCAN+rVV10": {"on_each_member's_sign": {"agree": 3, "disagree": 0}, "on_each_pair's_order": {"agree": 2, "disagree": 0, "too_close_to_tell": 1}, "mean_difference": 0.567, "mean_absolute_difference_as_percent_of_the_mean_size": 4.6, "mean_absolute_difference_in_changes_between_members_as_percent_of_their_mean_size": 29.6}}}, {"quantity": "the permittivity between fields of ±1 MV/cm along the most polarisable axis", "methods_and_checks": ["DFT in VASP at 0 K, in small ordered cells, from structures that the learned potential PET-MAD proposed. Each functional has its own relaxations. Of the checks against measurements that bear on such cells, r²SCAN+rVV10 passed none and missed 1, as the members' records say. A doped cell is one arrangement in one shape of cell, either of which can decide the sign of a change."], "members": [{"member": "1 F for O", "note": "Its own record lists a doubt.", "r²SCAN+rVV10": 79.4, "PBEsol": 93.1, "LDA": 73.1}, {"member": "1 Ta for Ti", "note": "The field switches it in r²SCAN+rVV10. Its own record lists a doubt.", "r²SCAN+rVV10": 128.0, "PBEsol": 165.0, "LDA": 111.0}, {"member": "1 interstitial H", "note": "Its own record lists a doubt.", "r²SCAN+rVV10": 87.9, "PBEsol": 95.3, "LDA": 81.8}], "agreement": {"margin": 3.3, "all methods": {"on_each_member's_sign": {"agree": 3, "disagree": 0}, "on_each_pair's_order": {"agree": 2, "disagree": 0, "too_close_to_tell": 1}}, "PBEsol against r²SCAN+rVV10": {"on_each_member's_sign": {"agree": 3, "disagree": 0}, "on_each_pair's_order": {"agree": 2, "disagree": 0, "too_close_to_tell": 1}, "mean_difference": 19.4, "mean_absolute_difference_as_percent_of_the_mean_size": 19.7, "mean_absolute_difference_in_changes_between_members_as_percent_of_their_mean_size": 60.9}, "LDA against r²SCAN+rVV10": {"on_each_member's_sign": {"agree": 3, "disagree": 0}, "on_each_pair's_order": {"agree": 3, "disagree": 0}, "mean_difference": -9.8, "mean_absolute_difference_as_percent_of_the_mean_size": 10.0, "mean_absolute_difference_in_changes_between_members_as_percent_of_their_mean_size": 22.4}}}, {"quantity": "the gap, in eV", "methods_and_checks": ["DFT in VASP at 0 K, in small ordered cells, from structures that the learned potential PET-MAD proposed. Each functional has its own relaxations, but for the hybrids and any G₀W₀, which are on the r²SCAN+rVV10 structures. Of the checks against measurements that bear on such cells, HSE06 passed 1 and missed none, as the members' records say. A doped cell is one arrangement in one shape of cell, either of which can decide the sign of a change."], "members": [{"member": "1 F for O", "note": "Its own record lists a doubt.", "r²SCAN+rVV10": 2.59, "PBEsol": 2.23, "LDA": 2.2, "HSE06": 3.79, "dielectric-dependent hybrid": 3.63}, {"member": "1 Ta for Ti", "note": "Its own record lists a doubt.", "r²SCAN+rVV10": 2.58, "PBEsol": 2.23, "LDA": 2.19, "HSE06": 3.76, "dielectric-dependent hybrid": 3.59}, {"member": "1 interstitial H", "note": "Its own record lists a doubt.", "r²SCAN+rVV10": 2.53, "PBEsol": 2.18, "LDA": 2.13, "HSE06": 3.74, "dielectric-dependent hybrid": 3.54}], "agreement": {"margin": 0.02, "all methods": {"on_each_member's_sign": {"agree": 3, "disagree": 0}, "on_each_pair's_order": {"agree": 1, "disagree": 0, "too_close_to_tell": 2}}, "PBEsol against r²SCAN+rVV10": {"on_each_member's_sign": {"agree": 3, "disagree": 0}, "on_each_pair's_order": {"agree": 2, "disagree": 0, "too_close_to_tell": 1}, "mean_difference": -0.353, "mean_absolute_difference_as_percent_of_the_mean_size": 13.8, "mean_absolute_difference_in_changes_between_members_as_percent_of_their_mean_size": 16.7}, "LDA against r²SCAN+rVV10": {"on_each_member's_sign": {"agree": 3, "disagree": 0}, "on_each_pair's_order": {"agree": 2, "disagree": 0, "too_close_to_tell": 1}, "mean_difference": -0.393, "mean_absolute_difference_as_percent_of_the_mean_size": 15.3, "mean_absolute_difference_in_changes_between_members_as_percent_of_their_mean_size": 16.7}, "HSE06 against r²SCAN+rVV10": {"on_each_member's_sign": {"agree": 3, "disagree": 0}, "on_each_pair's_order": {"agree": 1, "disagree": 0, "too_close_to_tell": 2}, "mean_difference": 1.2, "mean_absolute_difference_as_percent_of_the_mean_size": 46.6, "mean_absolute_difference_in_changes_between_members_as_percent_of_their_mean_size": 50.0}, "dielectric-dependent hybrid against r²SCAN+rVV10": {"on_each_member's_sign": {"agree": 3, "disagree": 0}, "on_each_pair's_order": {"agree": 2, "disagree": 0, "too_close_to_tell": 1}, "mean_difference": 1.02, "mean_absolute_difference_as_percent_of_the_mean_size": 39.7, "mean_absolute_difference_in_changes_between_members_as_percent_of_their_mean_size": 50.0}}}]}